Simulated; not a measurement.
{"formula": "Na2H4Te2O7", "space_group": "P-1", "property": "relaxed structure and formation energy", "method": {"name": "r²SCAN", "program": "dft", "known_error": "On oxides and halides in our tests, it missed measured formation enthalpies by 0.07 eV per atom and volumes by 1% on average. Its competing phases and elements may have used any of our builds. Put on one zero, their energies agreed within 0.13 meV per atom in nine of ten, but about one magnetic run in fifty ended in another state."}, "notes": ["The values with spin–orbit coupling rest on a further run, with no atom moved. All the others leave it out.", "The hull is built from a list of measured and predicted phases of these elements, in the same method. Most of those were relaxed by a learned potential and then loosely by DFT, which in a few left the potential's cell as it was.", "The formation energy leaves out zero-point energy, which matters with so much hydrogen.", "A label such as Na1 counts that element's sites, in the structure's order.", "The formation energy is relative to bcc Na, H₂ molecules, trigonal Te and O₂ molecules.", "Our list of phases has no other structure of this formula, so none was compared.", "The gap in r²SCAN is typically 20 to 30% too narrow, by our tests."], "values": {"formation_energy_eV_per_atom": -1.3, "energy_above_hull_meV_per_atom": 0, "cohesive_energy_eV_per_atom": 3.69, "band_gap_eV": 4.17, "gap_is_direct": false, "least_direct_gap_eV": 4.24, "density_g_per_cm3": 3.56, "volume_Å3_per_atom": 12.97, "magnetic_order": "none", "formation_energy_with_spin_orbit_eV_per_atom": -1.293, "band_gap_with_spin_orbit_eV": 4.13, "least_direct_gap_with_spin_orbit_eV": 4.18, "dimensions_of_bonding": 3, "is_polar": false, "nearest_neighbours_Å": {"H–O": 0.98, "Te–O": 1.85, "Na–O": 2.33}, "neighbours": {"Na1": "5 O at 2.35 to 2.39 Å [distorted NaO₅ trigonal bipyramid]", "Na2": "6 O at 2.33 to 2.53 Å", "H1": "1 O at 0.99 Å, facing 1 O at 1.74 Å (O–H···O 173°)", "H2, H3 and H4": "1 O at 0.98 to 0.99 Å, facing 1 O at 1.77 to 1.84 Å (O–H···O 174 to 178°)", "Te1": "4 O at 1.85 to 2.16 Å", "Te2": "4 O (3 at 1.86 to 1.93 and 1 at 2.49 Å) [TeO₃ trigonal pyramid]", "O1 and O7": "1 H at 1.74 to 1.77 Å (bonded to another atom), 1 Te at 1.85 to 1.86 Å and 1 Na at 2.35 to 2.38 Å", "O2 and O5": "2 H at 0.98 to 0.99 Å (105 to 106° apart) and 2 Na at 2.33 to 2.52 Å (Na–O–Na 92 to 94°)", "O3": "2 Te at 1.92 and 2.16 Å and 2 Na at 2.34 and 2.53 Å", "O4": "2 Te at 1.88 and 2.49 Å and 2 Na at 2.37 and 2.39 Å", "O6": "2 Te at 1.93 and 2.03 Å (137° apart) and 1 Na at 2.38 Å"}, "shortest_distances_of_other_pairs_Å": {"Na–Na": 3.42}, "lowest_mixture_of_other_formulas": [{"formula": "Na2TeO3·5H2O", "space_group": "C2/c", "share_of_atoms": 0.56, "formation_energy_eV_per_atom": -1.217, "structure_is_from": "the Materials Project"}, {"formula": "Na2Te2O5", "space_group": "C2/c", "share_of_atoms": 0.24, "formation_energy_eV_per_atom": -1.449, "structure_is_from": "the Materials Project"}, {"formula": "Na2Te4O9", "space_group": "P-1", "share_of_atoms": 0.2, "formation_energy_eV_per_atom": -1.305, "structure_is_from": "the Materials Project"}], "energy_above_that_mixture_meV_per_atom": -10}, "structure": {"cell": {"a": 5.6, "b": 6.142, "c": 11.624, "alpha": 93.19, "beta": 92.28, "gamma": 102.51}, "sites": [["Na", "2i", 0.1022, 0.2777, 0.0498], ["Na", "2i", 0.395, 0.7184, 0.4332], ["H", "2i", 0.0896, 0.3932, 0.8089], ["H", "2i", 0.226, 0.4679, 0.6392], ["H", "2i", 0.3025, 0.5856, 0.8629], ["H", "2i", 0.4483, 0.6578, 0.687], ["Te", "2i", 0.0455, 0.9884, 0.637], ["Te", "2i", 0.4552, 0.9343, 0.1375], ["O", "2i", 0.0338, 0.7405, 0.3232], ["O", "2i", 0.1497, 0.484, 0.8814], ["O", "2i", 0.2293, 0.0513, 0.5025], ["O", "2i", 0.2656, 0.9977, 0.9489], ["O", "2i", 0.3686, 0.5762, 0.6153], ["O", "2i", 0.3804, 0.1053, 0.7181], ["O", "2i", 0.4176, 0.2218, 0.1773]], "relaxed_in": "r²SCAN", "before_relaxation": {"source": "a measured one from the Crystallography Open Database", "space_group": "P-1", "cell": {"a": 5.613, "b": 6.193, "c": 11.632, "alpha": 93.14, "beta": 92.23, "gamma": 102.51}, "sites": [["Na", "2i", 0.103, 0.2751, 0.0508], ["Na", "2i", 0.3947, 0.7183, 0.4332], ["H", "2i", 0.1, 0.44, 0.828], ["H", "2i", 0.27, 0.49, 0.63], ["H", "2i", 0.27, 0.58, 0.871], ["H", "2i", 0.43, 0.64, 0.678], ["Te", "2i", 0.0454, 0.991, 0.6365], ["Te", "2i", 0.4598, 0.934, 0.1394], ["O", "2i", 0.0377, 0.7449, 0.3232], ["O", "2i", 0.1475, 0.484, 0.8828], ["O", "2i", 0.2277, 0.0545, 0.5031], ["O", "2i", 0.2645, 0.9962, 0.9458], ["O", "2i", 0.3675, 0.5779, 0.6144], ["O", "2i", 0.3782, 0.1068, 0.7178], ["O", "2i", 0.4144, 0.2139, 0.1791]]}}, "measured": ["Measured at an unlisted temperature: a = 5.613 Å, b = 6.193 Å, c = 11.632 Å, α = 93.14°, β = 92.23° and γ = 102.51° (Daniel et al., Acta Crystallographica B 37, 1278, 1981; COD 2106871). The relaxed volume is 1.1% smaller. In the measured cell, the relaxed fractional coordinates put every atom but H within 0.06 Å of its measured place, and every H within 0.35 Å. A measured place of H is often rough, above all where it was found with X-rays, which hardly see H and put it too near the atom that it is bonded to."], "notes_on_the_results": {"notes": ["DFT reaches this structure both by itself and after a learned potential has taken the relaxation's first steps. No distortion of lower symmetry was looked for, except any that an order of spins or orbitals brings, so the crystal may be unstable against one.", "Through its 5 O, Na1 shares edges with 2 Na and 1 Te, and corners with 3 Te. Through its 6 O, Na2 shares edges with 2 Na and 2 Te, and corners with 3 Te. Through its 4 O, Te1 shares edges with 2 Na and 1 Te, and corners with 2 Na and 1 Te (Te–O–Te 137°). Through its 4 O, Te2 shares edges with 1 Na and 1 Te, and corners with 4 Na and 1 Te (Te–O–Te 137°).", "The relaxed crystal is itself among the listed phases, one from the Materials Project, and the Materials Project or the COD lists a sample in its space group.", "No moments survive from a start with parallel spins.", "The band gap is indirect, from a point near k = (0.28, 0.44, −0.47) to a point near k = (0.21, −0.45, 0.04). At their nearest, the two edges' k-points lie 0.29 Å⁻¹ apart. The least direct gap lies at a point near k = (−0.19, 0.46, 0.16). Here k is in the reciprocal axes of the conventional cell."]}, "run_times": {"relaxation_and_ground_state": ["The learned potential PET-MAD, first guess at the structure, which DFT may not use (30 atoms): 15 s on 4 vCPUs (AMD EPYC).", "r²SCAN single point, 3 runs (30 atoms): from 9 s (24 k-points, spin-polarised) to 19 s (112 k-points) on 16 vCPUs (AMD EPYC), summing to 41 s.", "r²SCAN single point (30 atoms, 18 k-points): 9 s on 4 vCPUs (AMD EPYC).", "r²SCAN relaxation, 2 runs (30 atoms): 16 s (18 k-points, 11 steps) and 18 s (24 k-points, 10 steps) on 16 vCPUs (AMD EPYC).", "r²SCAN single point with band energies, 3 runs (30 atoms, 24 k-points): from 8 s (bands at 15 k-points) to 32 s (bands at 53 k-points) on 16 vCPUs, summing to 61 s.", "r²SCAN+SOC single point with band energies (30 atoms, 18 k-points, bands at 16 k-points): 23 s on 16 vCPUs (AMD EPYC).", "Together these used 44 vCPU-minutes."]}}